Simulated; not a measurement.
{"formula": "Hf2OsH2", "space_group": "I4/mmm", "property": "Mössbauer parameters", "of": {"nucleus": "189Os"}, "method": {"name": "r²SCAN", "program": "dft", "known_error": "These runs use's own PAW data, which differ from the ground state's."}, "notes": ["The parameters are for atoms at rest. Velocities are for the γ ray of 36.2 keV. The coupling is eQVzz, for the ground level's tabulated quadrupole moment Q of +860 mb (Stone, IAEA, INDC(NDS)-0833, 2021).", "The isomer shift is against a source of ¹⁸⁹Ir, from the density at the nucleus by a straight line that is fitted to the measured shifts of 5 sites. So few sites, none of them in an alloy, make the known error itself unsure, and three of them are complex ions, which we calculated in salts of our own choice. We haven't compared this nucleus's calculated couplings with measured ones.", "Spin–orbit coupling is left out, which can move the gradients at and beside Hf and Os. In our tests it moved some heavy elements' by next to nothing, and Bi's in Bi₂Se₃ by over half."], "structure": {"cell": {"a": 3.178, "c": 12.065}, "sites": [["Hf", "4e", 0, 0, 0.3618], ["Os", "2a", 0, 0, 0], ["H", "4d", 0, 0.5, 0.25]], "relaxed_in": "r²SCAN", "starting_structure": "a calculated one from the Alexandria database"}, "values": {"sites": {"Os": {"isomer_shift_mm_per_s": -1.08, "quadrupole_coupling_mm_per_s": -7.37, "Vzz_1e21_V_per_m2": -10.3, "asymmetry": 0, "Vzz_axis": "along c"}}}, "ground_state": {"method": "r²SCAN", "program": "dft", "energy_above_hull_meV_per_atom": 0, "magnetic_order": "none"}, "notes_on_the_results": {"notes": ["By Löwdin's projections in the DFT code, Os's d orbitals hold 6.99 electrons, and dxy + dx²−y² − (dxz + dyz)/2 − dz² is −0.07, with z along the axis of Vzz. These counts move charge from anions to cations, so they compare only between sites with like neighbours, and to about 0.03 electron. A positive imbalance makes Vzz more positive, but uneven p orbitals, which aren't counted, often outweigh it."]}, "run_times": {"this_property": ["r²SCAN single point with electric field gradients (5 atoms, 6,561 k-points): 60 s on 4 vCPUs (Intel Xeon).", "r²SCAN single point with electric field gradients on a coarser k-mesh as a check (5 atoms, 3,087 k-points): 15 s on 4 vCPUs (Intel Xeon).", "r²SCAN single point (5 atoms, 1,600 k-points): 19 s on 4 vCPUs (Intel Xeon).", "Together these used 6.3 vCPU-minutes."]}}